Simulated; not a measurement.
{"formula": "La3Pd4In2", "space_group": "C2/m", "property": "Bader charges", "method": {"name": "r²SCAN, with Bader's analysis of the density", "program": "our DFT code", "known_error": "In our tests on over 100 crystals, our DFT code's and VASP's mean charges of an element differed by 0.01 e in the median, and by about 0.3 e at most, in perchlorates, where our DFT code's match a calculation with all the electrons."}, "notes": ["Sites are numbered by element in the order of the structure's list, and are given only where an element's atoms differ by 0.05 e or more.", "A Bader charge is not an oxidation state: in a salt it's usually smaller, and in an alloy it also counts how the atoms share the space.", "Our own script averages the atoms' charges, and gives any maximum of the density on a bond between two like atoms of a non-metal or metalloid to those atoms.", "Electrons between the atoms, as in an electride, count as an atom's unless the density has a maximum there."], "values": {"mean_charges_e": {"La": 1.44, "Pd": -1.02, "In": -0.11}, "charges_of_unlike_sites_e": {"La1": 1.58, "La2": 1.37, "Pd1": -1.1, "Pd2": -0.95}, "mean_basin_volumes_Å3": {"La": 23.3, "Pd": 24.0, "In": 24.3}}, "structure": {"cell": {"a": 10.278, "b": 4.669, "c": 8.974, "beta": 94.65}, "sites": [["La", "2a", 0, 0, 0], ["La", "4i", 0.3731, 0, 0.6117], ["Pd", "4i", 0.0821, 0, 0.6325], ["Pd", "4i", 0.2769, 0, 0.9104], ["In", "4i", 0.3231, 0, 0.2166]], "relaxed_in": "r²SCAN", "starting_structure": "a calculated one from the Alexandria database"}, "ground_state": {"method": "r²SCAN", "program": "our DFT code", "energy_above_hull_meV_per_atom": 53, "magnetic_order": "none"}, "run_times": {"this_property": ["Our DFT code, r²SCAN single point with Bader charges (9 atoms, 432 k-points): 21 s on 16 vCPUs (AMD EPYC)."]}}